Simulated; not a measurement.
{"formula": "GdPd3", "space_group": "Pm-3m", "property": "relaxed structure and ground state", "method": {"name": "BEEF-vdW", "program": "VASP 6.6.1", "in_general": "The crystal is relaxed with density functional theory in VASP, a plane-wave PAW code, using BEEF-vdW, a nonlocal van der Waals functional that was trained on molecules, solids and surfaces, with spin. DFT starts from a learned potential's guess (PET-MAD or PET-OMat) where that lies near the starting structure, and from the starting structure too where the guess goes far. A few collinear magnetic orders are tried wherever a moment survives, and the relaxation keeps the starting symmetry unless such an order lowers it. All this is at 0 K, for perfectly ordered crystals, without zero-point energy, spin–orbit coupling or a Hubbard U. VASP gives the energies, forces and stresses, and our own optimiser moves the atoms and the cell, with the stress corrected for the finite cutoff."}, "caution": "Some of these results are doubtful; see the notes after them.", "values": {"volume_Å3_per_atom": 18.37, "density_g_per_cm3": 10.77, "formation_energy_eV_per_atom": -0.857, "band_gap_eV": 0.0, "magnetic_order": "antiferromagnetic", "net_spin_moment_μB_per_formula_unit": 0.0, "largest_atomic_spin_moment_μB": 6.95}, "structure": {"cell": {"a": 4.189}, "sites": [["Gd", "1a", 0, 0, 0], ["Pd", "3c", 0, 0.5, 0.5]], "relaxed_in": "BEEF-vdW", "starting_structure": "a measured one from the Crystallography Open Database", "before_relaxation": {"space_group": "Pm-3m", "cell": {"a": 4.08}, "sites": [["Gd", "1a", 0, 0, 0], ["Pd", "3c", 0, 0.5, 0.5]]}}, "measured": ["Measured at an unlisted temperature: a = 4.080 Å (Pramana, Journal of Physics 22, 329, 1984; COD 1522422). The relaxed volume is 8.2% larger."], "notes_on_the_results": {"notes": ["Relaxed GdPd₃: space group Pm-3m, 4 atoms in the primitive cell, 18.37 Å³ per atom, 10.77 g/cm³", "Neighbours: Gd has 12 Pd at 2.96 Å [cuboctahedron]. Pd has 4 Gd at 2.96 Å and 8 Pd at 2.96 Å [cuboctahedron].", "Formation energy: −0.857 eV per atom, from hcp Gd (space group P6_3/mmc, antiferromagnetic in BEEF-vdW, unlike the real metal) and fcc Pd (space group Fm-3m, ferromagnetic in BEEF-vdW, unlike the real metal).", "Magnetism: undecided, since the lowest states are too close to rank with confidence. One has a net moment of 7.1 μB per formula unit, and the results here are for another, which is antiferromagnetic, with no net moment. Spins are opposed in all of the Gd–Gd pairs at 4.19 Å and in none at 5.92 Å. The spins form alternating (111) layers, 2.4 Å apart. The moments within atomic spheres, whose radii are about 0.4 of each atom's shortest bond and so grow with it, are Gd ±6.95 μB.", "This is the lowest state found from four collinear starts. On the structure relaxed from parallel spins, rougher runs with fewer k-points give the states these energies in meV per Gd, by the share of Gd–Gd pairs that are opposed: this order (all at 4.19 Å), −1.1; 2/3 at 4.19 Å, −0.2; parallel, 0; 1/3 at 4.19 Å, +1.5. With the full k-points, and relaxed only where that promised a gain, this state lies 2.4 meV per Gd below parallel spins. Relaxing this order promised next to no gain, so its structure is the one to which the parallel start relaxed.", "Band gap (BEEF-vdW): none, so it is a metal. Its electrons could fill whole bands, but these overlap the next by at least 1.73 eV. The density of states at the Fermi level, averaged over about 0.1 eV, is 0.29 per eV per atom."]}, "run_times": {"this_calculation": ["VASP, BEEF-vdW single point, 7 runs (spin-polarised): from 35 s (4 atoms, 54 k-points, light settings) to 5.9 min (8 atoms, 9×9×9 k-mesh) on 16 vCPUs (AMD EPYC), summing to 15 min.", "The learned potential PET-OMat, finite-difference Hessian to precondition DFT's relaxation, 2 runs (4 atoms): 8 to 10 s each on 4 vCPUs (AMD EPYC).", "VASP, BEEF-vdW relaxation, 2 runs (4 atoms, spin-polarised, 3 steps): 2.4 min (256 k-points) and 9.6 min (1,458 k-points) on 16 vCPUs (AMD EPYC).", "VASP, BEEF-vdW single point with band energies (8 atoms, 9×9×9 k-mesh, bands at 47 k-points, spin-polarised): 9.1 min on 16 vCPUs (AMD EPYC).", "Together these used 9.5 vCPU-hours."]}}